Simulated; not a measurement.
{"formula": "Li2AgGe", "space_group": "R-3m", "property": "Seebeck coefficient against doping and temperature", "of": {"carriers": "holes"}, "method": {"name": "Boltzmann equation at a constant relaxation time, on HSE06's bands with spin–orbit coupling, as our own script fitted them to its levels and r²SCAN's", "program": "The DFT code and BoltzTraP2 26.3.1", "known_error": "In our tests on five undoped semimetals at 300 K, it had the wrong sign in two, and missed the measured coefficients by 8 to 79 μV/K, while it gave another, Fe₂VAl, a false gap of about 1 eV. In later tests with the DFT code on ScAs and WSi₂, whose bands overlap by over 1 eV, it had the right signs, and missed their small coefficients by up to 7 μV/K. Our only test on a doped crystal whose bands overlap by over 0.1 eV in r²SCAN was Cu₃SbSe₄, which is really a semiconductor, and there it missed measured coefficients by up to 370 μV/K. Our checks add no k-points between the lines that a note describes, so a value can occasionally be off by several times what they show, above all where many bands cross near an edge, as in a supercell."}, "notes": ["Each mass is that of one parabolic band with as many holes and the same conductivity or Seebeck coefficient. Those are of the holes alone, and count the undoped crystal's own among them. The Seebeck mass is null where no such band was found.", "The values without an axis are for grains of all orientations side by side.", "While one sign of carrier conducts, the coefficient depends on how the relaxation time changes with energy, and not on its length. The second set of values has scattering in proportion to the density of states, which in doped crystals missed measurements by more, nearly always falling short, and sometimes had the wrong sign. Among undoped semimetals it had the measured sign in CoSi, NbP, NbAs, TaAs and ScAs, but on r²SCAN's bands not in Fe₂VAl.", "The highest power factor is sought among the dopings of 10¹⁷ to 10²¹ per cm³ that give the coefficient the carriers' own sign, and leave the Fermi level within 0.5 eV of the overlap.", "Doping only moves the Fermi level in the static crystal's bands, which is crude at 10²¹ per cm³. Phonon drag and polarons are left out, and whether the crystal can be so doped or so heated isn't calculated."], "caution": "Some of these results are doubtful; see the notes after them.", "values": {"net_doping_per_cm3": [1e+18, 1e+19, 1e+20, 1e+21], "seebeck_coefficient_microvolt_per_K": {"300 K": [3, 3, 3, 3], "600 K": [6, 6, 6, 5], "900 K": [9, 9, 9, 8]}, "seebeck_coefficient_with_scattering_by_density_of_states_microvolt_per_K": {"300 K": [1, 1, 0, -2], "600 K": [5, 5, 4, -3], "900 K": [8, 7, 6, -2]}, "seebeck_coefficient_by_axis_microvolt_per_K": {"a": {"300 K": [null, null, null, null], "600 K": [null, null, null, null], "900 K": [null, null, null, null]}, "c": {"300 K": [null, null, null, null], "600 K": [null, null, null, null], "900 K": [null, null, null, null]}}, "conductivity_over_relaxation_time_1e18_per_ohm_m_s": {"300 K": [null, null, null, null], "600 K": [null, null, null, null], "900 K": [null, null, null, null]}, "conductivity_over_relaxation_time_by_axis_1e18_per_ohm_m_s": {"a": {"300 K": [null, null, null, null], "600 K": [null, null, null, null], "900 K": [null, null, null, null]}, "c": {"300 K": [null, null, null, null], "600 K": [null, null, null, null], "900 K": [null, null, null, null]}}, "undoped_seebeck_coefficient_microvolt_per_K": {"300 K": 3, "600 K": 6, "900 K": 9}, "undoped_seebeck_coefficient_with_scattering_by_density_of_states_microvolt_per_K": {"300 K": 1, "600 K": 5, "900 K": 8}, "undoped_seebeck_coefficient_by_axis_microvolt_per_K": {"a": {"300 K": null, "600 K": null, "900 K": null}, "c": {"300 K": null, "600 K": null, "900 K": null}}, "undoped_conductivity_over_relaxation_time_1e18_per_ohm_m_s": {"300 K": null, "600 K": null, "900 K": null}, "undoped_conductivity_over_relaxation_time_by_axis_1e18_per_ohm_m_s": {"a": {"300 K": null, "600 K": null, "900 K": null}, "c": {"300 K": null, "600 K": null, "900 K": null}}, "undoped_carriers_of_each_sign_per_cm3": {"300 K": 4.3e+21, "600 K": 4.3e+21, "900 K": 4.3e+21}, "fermi_level_below_the_valence_band_top_eV": {"300 K": [1.98, 1.98, 1.99, 2.1], "600 K": [1.98, 1.98, 1.99, 2.1], "900 K": [1.98, 1.98, 1.99, 2.09]}, "conductivity_mass_in_electron_masses": {"300 K": [null, null, null, null], "600 K": [null, null, null, null], "900 K": [null, null, null, null]}, "seebeck_mass_in_electron_masses": {"300 K": [null, null, null, null], "600 K": [null, null, null, null], "900 K": [0.36, 0.36, 0.37, null]}, "highest_power_factor_over_relaxation_time_1e10_W_per_m_K2_s": {"300 K": null, "600 K": null, "900 K": null}, "doping_at_that_power_factor_per_cm3": {"300 K": null, "600 K": null, "900 K": null}, "seebeck_coefficient_at_that_power_factor_microvolt_per_K": {"300 K": null, "600 K": null, "900 K": null}, "overlap_of_these_bands_eV": 3.19}, "structure": {"cell": {"a": 4.444, "c": 42.676}, "sites": [["Li", "6c", 0, 0, 0.0927], ["Li", "6c", 0, 0, 0.1542], ["Li", "6c", 0, 0, 0.3421], ["Li", "6c", 0, 0, 0.4034], ["Ag", "6c", 0, 0, 0.2805], ["Ag", "6c", 0, 0, 0.4649], ["Ge", "6c", 0, 0, 0.0297], ["Ge", "6c", 0, 0, 0.2166]], "relaxed_in": "r²SCAN", "starting_structure": "a measured one from the Crystallography Open Database"}, "ground_state": {"method": "r²SCAN", "program": "dft", "energy_above_hull_meV_per_atom": 0, "magnetic_order": "none"}, "notes_on_the_results": {"notes": ["The bands are r²SCAN's, corrected by a fit to HSE06's own levels at 46 k-points. Near the edges the fit misses a point that is left out of it by about 7 meV, on average.", "The bands have an overlap of 3.19 eV, against an overlap of 2.92 eV in r²SCAN with spin–orbit coupling. A narrow gap or an overlap can change much with the method, and these results with it. HSE06 was made self-consistent on a thin k-mesh, which can widen a narrow gap by about 0.05 eV.", "The sums count the calculated bands' states within 1.2 eV of the band edges, with BoltzTraP2's limit on the Fermi function's argument (fd._FD_XMAX) set to 60. For the second set, our script finds the mean squared velocity at each energy in bins of 0.005 meV, on up to eight randomly shifted k-meshes.", "BoltzTraP2 interpolated the bands from 4,826 k-points that symmetry leaves distinct, and misses further points in and around the overlap by about 6 meV. The crystal's lattice planes lie up to 14.2 Å apart, so each k-point near a band edge was put on a line of 16 across the zone, at right angles to those planes. As a check, the sums were repeated with lines of half as many, and with a Fourier series that is smoother from one line to the next, and on a coarser mesh of the interpolated bands, each time with other random shifts. That changes the given tables of Seebeck coefficients and conductivities by 4% or less, with a coefficient's size taken as at least 86 μV/K and at most 500. Any that it changes by over 5%, or doesn't give, is null, as is an axis's coefficient wherever its conductivity is. So is any mass or power factor that rests on one, or itself changes by over 10%, or whose best doping isn't settled.", "If the real crystal has a gap, even HSE06 may leave it too narrow or closed, since the structure was relaxed without one, which can move the bonds that set it.", "The undoped crystal's own electrons and holes change the coefficient by 10 μV/K or more up to 10²⁰ per cm³ at 300 K, up to 10²¹ at 600 K and up to 10²¹ at 900 K, and the second set's often at heavier doping and lower temperature too. Those values hang on the overlap, and on giving electrons and holes the same relaxation time.", "The undoped values hang on the overlap, and the coefficient above all on the assumption that electrons and holes have the same relaxation time.", "The remaining notes are on the crystal's structure and ground state.", "Only estimates put some other structures of this formula higher, so one may still be lower. They rest partly on a stored DFT result in the DFT code's r²SCAN+rVV10, shifted by a fit to the scale of the DFT code's r²SCAN, and partly on a structure that a learned potential relaxed, and DFT didn't."]}, "run_times": {"this_property": ["r²SCAN+SOC single point with band energies, 12 runs (16 atoms, 256 k-points): from 15 s (bands at 17 k-points) to 61 s (bands at 89 k-points) on 16 vCPUs (AMD EPYC), summing to 7.9 min.", "Gaussian-process model of a hybrid's correction to the bands, 4 runs: 1 to 2 s each on 4 vCPUs (Intel Xeon), summing to 5 s.", "HSE06+SOC single point with band energies, 3 runs (16 atoms, 16 k-points, light settings): from 2.0 min (bands at 12 k-points) to 3.0 min (bands at 18 k-points) on 16 vCPUs (AMD EPYC), summing to 7.3 min.", "r²SCAN+SOC single point with band energies, 46 runs (16 atoms, 256 k-points): from 29 s to 7.9 min (both of those: bands at 90 k-points) on 16 vCPUs (Intel Xeon), summing to 89 min.", "BoltzTraP2, band interpolation and Boltzmann transport, 2 runs (16 atoms, 17 bands, 4,826 irreducible k-points): 4.6 to 5.5 min each on 16 vCPUs (Intel Xeon).", "BoltzTraP2, band interpolation and Boltzmann transport, 2 runs (16 atoms, 17 bands): 84 s (2,426 irreducible k-points) and 3.9 min (4,826 irreducible k-points) on 4 vCPUs (AMD EPYC).", "Together these used 31 vCPU-hours."]}}